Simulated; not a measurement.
{"formula": "RbTl2YI6", "space_group": "R3", "property": "orbital make-up of the electronic states", "method": {"name": "r²SCAN+rVV10, with Löwdin's projections of the states", "program": "our DFT code", "known_error": "In our tests on 61 crystals, our DFT code and VASP agreed within 0.05 eV on a centre and 1 point on a share nine times in ten, but another choice of orbitals often changes a share by 10 to 60% of itself, and typically moves a centre by 0.1 eV, or by 0.3 for an early metal's d and 0.7 for a metal's p."}, "notes": ["Our DFT code projects the states on free atoms' orbitals, made orthogonal by Löwdin's method, and our own script averages over energy, so counts and shares are approximate.", "A shell's centre is the mean energy of the middle 80% of its filled states, over all its element's atoms, and its marks are the means around their 10% and 90% points. Its count includes its share of the bonds, so a formally empty shell has one too.", "Energies are from the valence-band top, and states are counted down to −17 eV. A shell may have gaps between its marks, so its centre is a mean and needn't be a level. Weight in a distant band can pull a mark far out, and the centre too.", "The shares of the highest filled and the lowest empty state are means over any states that are degenerate with them. Those within 0.3 eV can differ, since a flatter band nearby can outweigh that state.", "The rest of the states lies in shells that aren't named, such as most elements' outer s, or in no orbital, as between the atoms. Most metals' empty p shells aren't projected on, so their neighbours' counts and shares take in part of that weight.", "The d shell of Y is wide enough to take in part of the neighbours' states, so its weight in the filled states can be too high.", "These states are calculated without spin–orbit coupling, which would split I 5p, Rb 4p and Tl 6p.", "The remaining notes are on the crystal's structure and ground state.", "The gap of a halide in r²SCAN+rVV10 is typically 25 to 35% too narrow, by our tests.", "With spin–orbit coupling a gap in r²SCAN+rVV10 is usually too narrow, so it needn't be nearer the real one than the gap without."], "structure": {"cell": {"a": 8.65, "c": 21.515}, "sites": [["Rb", "3a", 0, 0, 0], ["Tl", "3a", 0, 0, 0.1985], ["Tl", "3a", 0, 0, 0.7198], ["Y", "3a", 0, 0, 0.5148], ["I", "9b", 0.0624, 0.3605, 0.1032], ["I", "9b", 0.0621, 0.6796, 0.2684]], "relaxed_in": "r²SCAN+rVV10", "starting_structure": "a calculated one from the Alexandria database"}, "values": {"filled_shells": {"Rb 4p": {"electrons_per_atom": 6.0, "centre_eV": -10.14, "lower_mark_eV": -10.3, "upper_mark_eV": -10.1}, "Tl 6s": {"electrons_per_atom": 2.0, "centre_eV": -3.87, "lower_mark_eV": -4.8, "upper_mark_eV": -0.3}, "Tl 6p": {"electrons_per_atom": 0.9, "centre_eV": null, "lower_mark_eV": null, "upper_mark_eV": -0.9}, "Y 4d": {"electrons_per_atom": 1.7, "centre_eV": null, "lower_mark_eV": null, "upper_mark_eV": -1.1}, "I 5p": {"electrons_per_atom": 5.4, "centre_eV": -1.41, "lower_mark_eV": -2.5, "upper_mark_eV": -0.5}}, "shares_within_0.3_eV_of_the_valence_band_top_percent": {"I 5p": 77, "Tl 6s": 19, "Y 4d": 2, "Tl 6p": 1, "the rest": 1}, "shares_within_0.3_eV_of_the_conduction_band_bottom_percent": {"Y 4d": 74, "Tl 6p": 13, "I 5p": 7, "the rest": 6}, "shares_of_the_highest_filled_state_percent": {"I 5p": 72, "Tl 6s": 24, "Y 4d": 2, "Tl 6p": 1, "the rest": 1}, "shares_of_the_lowest_empty_state_percent": {"Y 4d": 70, "Tl 6p": 21, "I 5p": 3, "the rest": 6}}, "ground_state": {"method": "r²SCAN+rVV10", "program": "our DFT code", "energy_above_hull_meV_per_atom": 53, "magnetic_order": "none"}, "notes_on_the_results": {"notes": ["Part of Tl 6p lies far down, among the s bands, which pull its lower mark down to −11.7 eV, and can pull its centre too, which comes out at −3.20 eV, so neither is given as a value.", "Part of Y 4d lies far down, among the s bands, which pull its lower mark down to −9.9 eV, and can pull its centre too, which comes out at −2.48 eV, so neither is given as a value.", "The highest energy at which Rb 4p holds most of the states is −10.06 eV, and the next band begins 5.15 eV above that."]}, "run_times": {"this_property": ["Our DFT code, r²SCAN+rVV10 single point with density of states (10 atoms, 4×4×4 k-mesh, 8×8×8 k-mesh for the density of states): 69 s on 16 vCPUs (Intel Xeon)."]}}